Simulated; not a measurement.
{"formula": "CrP4", "space_group": "C2/c", "property": "sound speeds, the Debye temperature, and rough estimates of the thermal conductivity", "method": {"name": "Christoffel's equation for sound, starting from the crystal as relaxed in r²SCAN", "program": "dft", "run_in": "r²SCAN", "by_quantity": ["Debye temperature, longitudinal speed of sound, transverse speed of sound: r²SCAN, from the elastic constants"], "in_general": "The elastic constants, from strained cells in the ground state's own method, give the speeds and the Debye temperature. Cahill's model gives the conductivity of a glass, and Slack's formula a rough one for the crystal, with no scattering calculated and the anharmonicity guessed from Poisson's ratio. In our test on 51 measured crystals, with r²SCAN's elastic constants, Slack's was typically off by a factor of 2.6, either way. The ground state's own program gives the stresses. Our own scripts fit the elastic constants to them, and apply the published formulas."}, "values": {"longitudinal_sound_speed_of_a_polycrystal_in_km/s": 7.3, "shear_sound_speed_of_a_polycrystal_in_km/s": 4.56, "Debye_mean_of_the_sound_speeds_in_km/s": 4.81, "highest_sound_speed_in_any_direction_in_km/s": 9.28, "lowest_sound_speed_in_any_direction_in_km/s": 2.66, "acoustic_impedance_of_a_polycrystal_in_MRayl": 27.4, "Debye_temperature_from_the_elastic_constants_in_K": 574, "least_lattice_thermal_conductivity_at_300_K_by_Cahill's_model_in_W/(m_K)": 1.19, "lattice_thermal_conductivity_at_300_K_by_Slack's_formula_in_W/(m_K)": 26.9}, "structure": {"cell": {"a": 5.188, "b": 10.848, "c": 5.924, "beta": 111.21}, "sites": [["Cr", "4e", 0, 0.0699, 0.25], ["P", "8f", 0.2269, 0.2729, 0.8115], ["P", "8f", 0.2273, 0.4163, 0.319]], "relaxed_in": "r²SCAN", "starting_structure": "a calculated one from the Materials Project"}, "notes_on_the_results": {"notes": ["Sound, from the elastic constants by the DFT code's r²SCAN: in a polycrystal 7.30 km/s lengthwise and 4.56 in shear, from a bulk modulus of 96.0 GPa, a shear modulus of 78.1 GPa and a density of 3.76 g/cm³. Its acoustic impedance is 27.4 MRayl.", "The three waves' speeds in km/s are 8.94, 6.13 and 4.40 along a; 8.25, 6.19 and 2.66 along b; 6.45, 4.93 and 2.90 along c. Over all directions they range from 2.66 to 9.28.", "Debye temperature: 574 K, from a mean speed of 4.81 km/s, which is over the single crystal's directions and weights the slowest waves most.", "Cahill's model gives 1.19 W/(m K) at 300 K for the conductivity that its lattice would have as a glass, which is roughly the least that it could have.", "Slack's formula gives 27 W/(m K) at 300 K, for 10 atoms in the primitive cell and a Grüneisen parameter of 1.21, which is only guessed from Poisson's ratio, 0.18. No scattering of phonons was calculated."]}, "run_times": {"this_calculation": ["r²SCAN relaxation in a fixed cell for the elastic constants, 9 runs (20 atoms, 550 k-points, spin-polarised): from 91 s (4 steps) to 5.2 min (5 steps) on 16 vCPUs (AMD EPYC), summing to 29 min."]}}